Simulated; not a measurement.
{"formula": "RbCdCl2F", "space_group": "P4/mmm", "property": "effective masses", "method": {"name": "r²SCAN+rVV10 without spin–orbit coupling or phonons, as the bare bands' conductivity masses, averaged over each edge's carriers at 300 K", "program": "The DFT code and BoltzTraP2 26.3.1", "known_error": "In our tests against HSE06 with spin–orbit coupling, r²SCAN's mean masses were 8% off for the electrons of 12 semiconductors and 13% off for the holes of nine, which were mostly too light."}, "notes": ["A carrier's mass is the harmonic mean over directions.", "The distance to the next band is the least at one k-point, among the states within 0.1 eV of the edge.", "The remaining notes are on the crystal's structure and ground state.", "The gap of a halide in r²SCAN+rVV10 is typically 25 to 35% too narrow, by our tests."], "values": {"electron_mass_mₑ": 0.34, "electron_masses_by_direction_mₑ": {"in the ab plane": 0.31, "along c": 0.44}, "electron_density_of_states_mass_mₑ": 0.34, "effective_density_of_conduction_states_at_300_K_per_cm3": 5e+18, "conduction_bottom_at": "Γ", "distance_to_the_next_conduction_band_eV": 3.22, "hole_mass_mₑ": 0.75, "hole_masses_by_direction_mₑ": {"in the ab plane": 0.51, "along c": 25}, "hole_density_of_states_mass_mₑ": 2.0, "effective_density_of_valence_states_at_300_K_per_cm3": 7.1e+19, "valence_top_at": "A", "distance_to_the_next_valence_band_eV": 0.11}, "structure": {"cell": {"a": 5.246, "c": 4.336}, "sites": [["Rb", "1a", 0, 0, 0], ["Cd", "1d", 0.5, 0.5, 0.5], ["Cl", "2e", 0, 0.5, 0.5], ["F", "1c", 0.5, 0.5, 0]], "relaxed_in": "r²SCAN+rVV10", "starting_structure": "a calculated one, made by putting other elements into a structure from the Materials Project or the Crystallography Open Database and relaxing it with the learned potential PET-OMat"}, "ground_state": {"method": "r²SCAN+rVV10", "program": "dft", "energy_above_hull_meV_per_atom": 33, "magnetic_order": "none"}, "run_times": {"this_property": ["r²SCAN+rVV10 single point with band energies, 4 runs (5 atoms, 72 k-points): from 7 s (bands at 136 k-points) to 12 s (bands at 244 k-points) on 4 vCPUs (Intel Xeon), summing to 36 s.", "r²SCAN+rVV10 single point with band energies, 2 runs (5 atoms, 72 k-points, bands at 320 k-points): 5 s each on 16 vCPUs.", "BoltzTraP2, band interpolation and Boltzmann transport (5 atoms, 4 bands, 564 irreducible k-points): 17 s on 4 vCPUs (AMD EPYC).", "Together these used 6.2 vCPU-minutes."]}}